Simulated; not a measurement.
{"formula": "Y2CrAuC", "space_group": "P4/mmm", "property": "electric field gradients and quadrupole couplings", "method": {"name": "r²SCAN", "program": "dft", "known_error": "These runs use the DFT code's usual PAW data, as the ground state did."}, "notes": ["The gradients are for atoms at rest. Vzz is the tensor's principal value of largest size. A coupling is the size of eQVzz/h, for the isotope's tabulated quadrupole moment Q (Stone, IAEA, INDC(NDS)-0833, 2021).", "Spin–orbit coupling is left out, which can move the gradients at and beside Au. In our tests it moved some heavy elements' by next to nothing, and Bi's in Bi₂Se₃ by over half.", "The gradients are those of the magnetic state, whose order, uneven filling of the orbitals or slight distortion can give a site a gradient or an asymmetry that the structure's symmetry forbids. Where it makes a site's atoms differ, the largest is given. An NQR line leaves out the hyperfine field of that order, which would split it.", "The remaining notes are on the crystal's structure and ground state.", "r²SCAN puts the magnetic metals Cr, Fe and Co too low in energy beside many of their compounds, so one that has been made can seem unstable, most of all where that element is among its competing phases.", "r²SCAN can give a metal moments that are too large, or that the real one lacks, and can choose the wrong order."], "caution": "Some of these results are doubtful; see the notes after them.", "values": {"sites": {"Y": {"Vzz_1e21_V_per_m2": -14.2, "asymmetry": 0.21}, "Cr": {"Vzz_1e21_V_per_m2": -16.8, "asymmetry": 0.0, "isotope": "53Cr", "quadrupole_coupling_size_MHz": 61.0, "highest_NQR_line_MHz": 30.5}, "Au": {"Vzz_1e21_V_per_m2": 16.7, "asymmetry": 0.0, "Vzz_axis": "along c", "isotope": "197Au", "quadrupole_coupling_size_MHz": 221, "highest_NQR_line_MHz": 110}, "C": {"Vzz_1e21_V_per_m2": -2.7, "asymmetry": 0.0}}}, "structure": {"cell": {"a": 4.99, "c": 3.877}, "sites": [["Y", "2e", 0, 0.5, 0.5], ["Cr", "1a", 0, 0, 0], ["Au", "1c", 0.5, 0.5, 0], ["C", "1b", 0, 0, 0.5]], "relaxed_in": "r²SCAN", "starting_structure": "a calculated one from the Alexandria database"}, "ground_state": {"method": "r²SCAN", "program": "dft", "energy_above_hull_meV_per_atom": 32, "magnetic_order": "ferromagnetic"}, "notes_on_the_results": {"notes": ["By Löwdin's projections in the DFT code, Au's d orbitals hold 9.60 electrons, and dxy + dx²−y² − (dxz + dyz)/2 − dz² is +0.01, with z along the axis of Vzz. These counts move charge from anions to cations, so they compare only between sites with like neighbours, and to about 0.03 electron. A positive imbalance makes Vzz more positive, but uneven p orbitals, which aren't counted, often outweigh it.", "The gradient at Au is less sure than the known error says. Those of linear gold(I) were 11 to 38% too small, and those of square-planar gold(III) up to 1.9 mm/s off, most of all where the measured one is near zero.", "At Y, Cr and C, a coarser mesh of k-points may change the gradient by up to a quarter, or by 0.04 × 10²¹ V/m² where it is small."]}, "run_times": {"this_property": ["r²SCAN single point with electric field gradients (5 atoms, 4,032 k-points, spin-polarised): 70 s on 4 vCPUs (Intel Xeon).", "r²SCAN single point with electric field gradients on a coarser k-mesh as a check (5 atoms, 1,936 k-points, spin-polarised): 62 s on 4 vCPUs (Intel Xeon).", "r²SCAN single point (5 atoms, 896 k-points, spin-polarised): 36 s on 4 vCPUs (AMD EPYC).", "Together these used 11 vCPU-minutes."]}}